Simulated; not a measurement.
{"material": "A free film of monoclinic (P2₁/c) ZrO2 with (010) faces, 6 layers of cations thick, at its crystal's own lattice, with 2 × (HCl taken up) on each face of the cell", "series": ["A free film of monoclinic (P2₁/c) ZrO2 with (010) faces, 6 layers of cations thick, at its crystal's own lattice, with both faces ended alike. What changes is the ending.", "A free film of ZrO2 with faces that come from the fluorite cube's {100}, 6 layers of cations thick, at its crystal's own lattice, with 2 × (HCl taken up) on each face of the cell. What changes is the phase and its face.", "A free film of a compound in the phase monoclinic (P2₁/c) with (010) faces, 6 layers of cations thick, at its crystal's own lattice, with 2 × (HCl taken up) on each face of the cell. What changes is the compound.", "A free film of monoclinic (P2₁/c) ZrO2 with (010) faces, 6 layers of cations thick, at its crystal's own lattice, with n × (HCl taken up) on each face of the cell. What changes is the number n."], "method": "Plane-wave PAW DFT in VASP 6.6.1, with static nuclei and a 600 eV cutoff, on a neutral periodic film of Zr12O24Cl4H4 with 14 Å of vacuum and a dipole correction. It was cut from the crystal's r²SCAN+rVV10 structure (indexed on a cell of 5.130, 5.234 and 5.291 Å at 90.0°, 99.1° and 90.0°), with a face of 5.130 × 5.291 Å at 80.9°. Energies are on a 2×2 k-mesh that is shifted off Γ. Levels are on a 2×2 one with Γ, which can miss a band's edge, and so are HSE06's energies, as differences from r²SCAN+rVV10's. One-shot HSE06 is HSE06's energy and levels on r²SCAN+rVV10's orbitals, without self-consistency. There is no vibrational energy, substrate or electrode. The learned potential PET-MAD, with an electrostatic term of ours, relaxed 483 arrangements of a face on 1 cut of the crystal, with the inside held, and then 30 whole films. With its steps, r²SCAN+rVV10 relaxed 1 structure. No larger cell was searched, and no other phase unless the film fell into it. Every atom was free, with no symmetry. The other functionals' values are single points on that structure and on its crystal's. By our own marks, a film keeps its phase if at most a twentieth of its middle layers' bonds break, as few are new, and as vectors they lie within 0.42 Å of the crystal's on average. A bond that moves by over 1.2 Å counts as broken.", "known_errors": ["We have no measured energy for this sort of ending.", "The crystals' ionisation energies in HSE06, one-shot or self-consistent, against 9 from photoemission on oxides and GaN: 7% off on average (our mark is 10%), and 3 are too large in size; the changes between them are 71% off (mark 50%), and 24 of 27 go the right way. This missed our marks.", "A search with twice the effort, from another seed, found a lower form, by over 0.02 J/m², in 3 of 34 films with an ending or moved ions that keep their phase. The largest gain was 0.09 J/m², or 8% of their mean surface energy.", "The records give the forms so found, but a film with no such start may have missed as much.", "With hydrogen on the faces, the levels depend on which of several nearly tied arrangements is lowest. In 33 of our first 94 watered films with several forms, those within 0.1 eV of each other differed by over 0.5 eV in the vacuum's step, and by up to 1.9 eV, or 30% of an ionisation energy.", "In PBEsol, Quantum ESPRESSO's energies for each area differ from VASP's by 1.1% on average, in 82 of our bare films.", "On average over the 319 of our bare ZrO2 films that had both, one-shot HSE06 differs from self-consistent HSE06 by 0.2% in the energy for each area, +0.05 eV (+0.6%) in the ionisation energy and +0.12 eV (+2.4%) in the gap."], "thickness_at_the_crystal's_density_nm": 1.57, "r²SCAN+rVV10_phase": "Of the 42 bonds that its middle has as cut, it has broken 0, and it has made 0 new. As vectors they lie 0.02 Å from the crystal's. The coordination there is 6.7. So it keeps its phase.", "energies": {"about": "The film's energy over that of its crystal and the gases, for the area of its two faces, so it's their mean. The cell takes up 4 HCl, as free molecules at 0 K.", "surface_energy_J_per_m2": {"r²SCAN+rVV10": -0.166, "r²SCAN": -0.136, "PBEsol": -0.198, "LDA": -0.474, "one-shot HSE06": -0.058, "HSE06": -0.062}, "the_compound's_usual_phase": "monoclinic (P2₁/c)", "the_film's_energy_over_that_phase's_crystal_and_the_gases_meV_per_cation": {"r²SCAN+rVV10": -46.3, "r²SCAN": -38.0, "PBEsol": -55.3, "LDA": -132.1, "one-shot HSE06": -16.2, "HSE06": -17.3}, "coverage": "7.46 × (HCl taken up) per nm²", "energy_of_the_change_from_the_bare_film_eV": {"for": "each (HCl taken up)", "r²SCAN+rVV10": -1.478, "r²SCAN": -1.274, "PBEsol": -1.279, "LDA": -1.718, "one-shot HSE06": -1.132, "HSE06": -1.136, "methods_agree_on_the_sign": "yes"}}, "r²SCAN+rVV10_stress": {"about": "The film's stress beyond its crystal's, as the mean of its two faces. It's positive where a face would shrink, and x is along the cell's first axis.", "surface_stress_N_per_m": {"xx": -3.03, "yy": -2.38, "xy": -0.5}}, "levels_eV": {"the_top's_vacuum_over_the_bottom's": {"r²SCAN+rVV10": 0.0, "r²SCAN": 0.0, "PBEsol": 0.0, "LDA": 0.0, "HSE06": 0.0}, "about_the_edges": "Against the vacuum beside each face. The film's own edges are its last filled and first empty levels, wherever in the film they lie. The crystal's edges are those of the bulk, placed by the mean potential at the middle layers' cations, so they leave out surface states and confinement.", "the_film's_own_edges": {"r²SCAN+rVV10": {"top": {"ionisation_energy": 7.93, "electron_affinity": 4.37}, "bottom": {"ionisation_energy": 7.93, "electron_affinity": 4.37}, "gap": 3.56}, "one-shot HSE06": {"top": {"ionisation_energy": 8.58, "electron_affinity": 3.94}, "bottom": {"ionisation_energy": 8.58, "electron_affinity": 3.94}, "gap": 4.64}, "HSE06": {"top": {"ionisation_energy": 8.54, "electron_affinity": 4.03}, "bottom": {"ionisation_energy": 8.54, "electron_affinity": 4.03}, "gap": 4.51}}, "the_crystal's_edges": {"r²SCAN+rVV10": {"top": {"ionisation_energy": 8.53, "electron_affinity": 4.38}, "bottom": {"ionisation_energy": 8.53, "electron_affinity": 4.38}, "gap": 4.14}, "one-shot HSE06": {"top": {"ionisation_energy": 9.26, "electron_affinity": 3.95}, "bottom": {"ionisation_energy": 9.26, "electron_affinity": 3.95}, "gap": 5.31}, "HSE06": {"top": {"ionisation_energy": 9.26, "electron_affinity": 4.04}, "bottom": {"ionisation_energy": 9.26, "electron_affinity": 4.04}, "gap": 5.22}}, "change_in_the_crystal's_ionisation_energy_from_the_bare_film_as_the_faces'_mean": {"r²SCAN+rVV10": 0.45, "one-shot HSE06": 0.45, "HSE06": 0.43, "methods_agree_on_the_sign": "yes"}}, "r²SCAN+rVV10_structure": {"about": "Coordinations are Hoppe's effective ones, with their weighted bond lengths. An anion's charge is Bader's, with its hydrogens'. A face's anions are those down to 1.2 Å under its outer layer of cations.", "space_group_within_0.05_A": "Pc", "its_cut_leaves_two_like_faces": true, "the_crystal": {"coordination": 6.7, "bond_A": 2.143, "bader_charge_e": 2.67, "anions": ["4 O on 3 cations at 2.10 Å, -1.31 e", "4 O on 4 cations at 2.21 Å, -1.36 e"]}, "layers_of_cations_from_the_top": {"coordination": [6.7, 6.8, 6.7, 6.7, 6.8, 6.7], "bond_A": [2.214, 2.148, 2.144, 2.144, 2.148, 2.214], "bader_charge_e": [2.63, 2.67, 2.67, 2.67, 2.67, 2.63]}, "spacings_between_them_A": [2.611, 2.625, 2.615, 2.625, 2.611], "their_changes_from_the_crystal's_percent": [-0.2, 0.3, -0.1, 0.3, -0.2], "each_face's_anions_and_any_foreign_ones_inside": {"top": ["1 Cl on 1 cation at 2.48 Å, -0.66 e", "1 Cl on 2 cations at 2.62 Å, -0.66 e", "1 O on 3 cations at 2.12 Å, -1.30 e", "2 OH on 2 cations at 2.10 Å, -0.66 e"], "bottom": ["1 Cl on 1 cation at 2.48 Å, -0.66 e", "1 Cl on 2 cations at 2.62 Å, -0.66 e", "1 O on 3 cations at 2.12 Å, -1.30 e", "2 OH on 2 cations at 2.10 Å, -0.66 e"]}, "cell_A": [[5.13, 0.0, 0.0], [0.84, 5.224, 0.0], [0.0, 0.0, 31.9]], "fractional_positions": {"Cl": "0.1218 0.6375 0.7808; 0.5691 0.0393 0.7655; 0.5691 0.5393 0.2345; 0.1219 0.1375 0.2192", "H": "0.7198 0.5767 0.7584; 0.1226 0.2738 0.7515; 0.1226 0.7738 0.2485; 0.7200 0.0767 0.2416", "O": "0.6318 0.5455 0.7324; 0.0844 0.1754 0.7270; 0.9402 0.8390 0.6801; 0.4548 0.0170 0.6644; 0.4377 0.5210 0.6641; 0.9224 0.3373 0.6467; 0.0734 0.6686 0.5970; 0.5534 0.9861 0.5844; 0.5528 0.4869 0.5803; 0.0775 0.1696 0.5662; 0.9263 0.8401 0.5155; 0.4497 0.5252 0.5011; 0.4496 0.0252 0.4989; 0.9264 0.3401 0.4845; 0.0775 0.6696 0.4339; 0.5528 0.9868 0.4197; 0.5534 0.4860 0.4156; 0.0734 0.1686 0.4030; 0.9225 0.8372 0.3533; 0.4377 0.0210 0.3359; 0.4548 0.5170 0.3356; 0.9402 0.3390 0.3198; 0.0845 0.6754 0.2730; 0.6319 0.0455 0.2676", "Zr": "0.2833 0.7996 0.7141; 0.7226 0.2202 0.6962; 0.7266 0.7132 0.6305; 0.2795 0.2960 0.6161; 0.2782 0.7959 0.5478; 0.7255 0.2155 0.5342; 0.7255 0.7155 0.4658; 0.2782 0.2959 0.4522; 0.2795 0.7960 0.3839; 0.7267 0.2132 0.3695; 0.7226 0.7201 0.3038; 0.2833 0.2995 0.2859"}}, "run_times": ["a crystal's r²SCAN+rVV10 relaxation in VASP, with steps from PET-MAD (12 atoms): 274 s on 16 vCPUs (AMD EPYC).", "a search of the faces with the learned potential PET-MAD, 5 runs (36 to 44 atoms): 97 to 205 s each on 16 vCPUs (AMD EPYC, Intel Xeon).", "a film's r²SCAN+rVV10 relaxation in VASP, with steps from PET-MAD, 2 runs (36 to 44 atoms): 477 to 649 s each on 16 vCPUs (AMD EPYC, Intel Xeon).", "relaxations with the learned potential PET-MAD, 3 runs (36 to 44 atoms): 33 to 40 s each on 8 vCPUs (AMD EPYC, Intel Xeon).", "a film's single points in VASP, in r²SCAN+rVV10, r²SCAN, PBEsol and the LDA, with Bader's charges by critic2, 2 runs (36 to 44 atoms): 552 to 714 s each on 16 vCPUs (AMD EPYC).", "a film's one-shot HSE06 single point in VASP, after one in r²SCAN+rVV10, 2 runs (36 to 44 atoms): 327 to 718 s each on 16 vCPUs (AMD EPYC, Intel Xeon).", "a film's HSE06 single point in VASP, after one in r²SCAN+rVV10, 2 runs (36 to 44 atoms): 2,090 to 3,146 s each on 32 vCPUs (AMD EPYC, Intel Xeon).", "a crystal's single points in VASP, in r²SCAN+rVV10, r²SCAN, PBEsol and the LDA, with Bader's charges by critic2 (12 atoms): 173 s on 8 vCPUs (AMD EPYC).", "a crystal's one-shot HSE06 single point in VASP, after one in r²SCAN+rVV10, 2 runs (12 atoms): 112 to 197 s each on 8 vCPUs (AMD EPYC).", "a crystal's HSE06 single point in VASP, after one in r²SCAN+rVV10 (12 atoms): 1,066 s on 16 vCPUs (AMD EPYC).", "a crystal's single points in VASP, in r²SCAN+rVV10, r²SCAN, PBEsol and the LDA, with Bader's charges by critic2 (12 atoms): 179 s on 16 vCPUs (AMD EPYC).", "a crystal's HSE06 single point in VASP, after one in r²SCAN+rVV10 (12 atoms): 1,148 s on 32 vCPUs (AMD EPYC).", "a molecule's r²SCAN+rVV10 relaxation in VASP, and its single points in the other functionals (2 atoms): 239 s on 16 vCPUs (AMD EPYC)."]}